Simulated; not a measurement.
{"formula": "NpPd3", "space_group": "Pm-3m", "property": "magnetic ground state among collinear orders", "method": {"name": "r²SCAN", "program": "dft", "known_error": "On compounds of Ce, Yb and the actinides in our tests, it told rightly whether a magnet has a net moment or is an antiferromagnet in 29 of 41, and gave moments to 30 of 43 that have no magnetic order."}, "notes": ["The moments are spins alone, and a site's is that within a sphere whose radius is about 0.4 of its atom's shortest bond.", "The values with spin–orbit coupling rest on a further run, with no atom moved and the spins started along c. All the others leave it out.", "A partly filled 5f shell has several states in r²SCAN, and a calculation can end in one that is up to 0.1 eV per atom above the lowest, with another gap and another ranking of the magnetic orders. In our tests, r²SCAN's volumes for metals with moments on uranium, plutonium or americium ran from 6% too small to 15% too large.", "The moments on neptunium are the spins alone, without the orbital moment, which opposes the spin and is usually as large or larger. The real moments on neptunium, and their order, may be quite different, and in many such metals they vanish.", "The fillings of the 5f orbitals in these states weren't compared, so some of the difference between them may not be a coupling of the spins.", "DFT can miss strong correlation in the 5f bands of neptunium, so the real states at the Fermi level may be quite different.", "r²SCAN can give a metal moments that are too large, or that the real one lacks, and can choose the wrong order."], "caution": "Some of these results are doubtful; see the notes after them.", "structure": {"cell": {"a": 4.126}, "sites": [["Np", "1a", 0, 0, 0], ["Pd", "3c", 0, 0.5, 0.5]], "relaxed_in": "r²SCAN", "starting_structure": "a measured one from the Crystallography Open Database"}, "values": {"magnetic_order": "antiferromagnetic", "kind_of_order_is_decided_in_this_method": true, "net_moment_μB_per_formula_unit": 0.0, "site_moments_μB": {"Np": [3.23, -3.23]}, "with_spin_orbit": {"sizes_of_spin_moments_μB": {"Np": 3.04}}, "without_it_on_the_same_k_points": {"sizes_of_spin_moments_μB": {"Np": 3.21}}, "list_of_orders": [{"order": "the ground state's order (spins opposed in all of the Np–Np pairs at 4.13 Å)", "energy_meV_per_magnetic_atom": -32}, {"order": "spins opposed in 1/3 of the Np–Np pairs at 4.13 Å", "energy_meV_per_magnetic_atom": -28}, {"order": "spins opposed in 2/3 of the Np–Np pairs at 4.13 Å", "energy_meV_per_magnetic_atom": -14.4}, {"order": "parallel spins", "energy_meV_per_magnetic_atom": 0}]}, "measured": ["The measured magnetic order is antiferromagnetic, in a G-type pattern of alternating ferromagnetic (111) planes, by neutron diffraction, on a quenched sample, at low temperature (Nellis et al., Physical Review B, 1974).", "The measured ordered moment of its Np atoms is 2 ± 0.1 μB, below 45 K, by neutron diffraction, on a quenched sample (Nellis et al., Physical Review B, 1974). In Np the orbital moment opposes the spin and is often the larger, so the measured moment can't be compared with a calculated spin, and any nearness of the two is chance.", "A real order can be non-collinear, or repeat over a longer distance than any of the few arrangements that are calculated.", "An ordered moment that is measured by neutrons includes the orbital part, and in an antiferromagnet is lowered by zero-point fluctuations of the spins, while a calculated one is the spin within a sphere."], "ground_state": {"method": "r²SCAN", "program": "dft", "energy_above_hull_meV_per_atom": 0}, "notes_on_the_results": {"notes": ["By their coarse meshes of k-points, the list's energies can be several meV off.", "Spins are opposed in all of the Np–Np pairs at 4.13 Å and in none at 5.84 Å. The spins form alternating (111) layers, 2.4 Å apart.", "This is the lowest state found from four collinear starts. The list's distances and energies, per Np, are from rougher runs with fewer k-points, on the structure relaxed from parallel spins. With the full k-points, and relaxed only where that promised a gain, this state lies 31 meV per Np below parallel spins. Relaxing this order promised next to no gain, so its structure is the one to which the parallel start relaxed.", "Spin–orbit coupling takes the ground state's density of states at the Fermi level from 0.41 to 1.03 per eV per atom. So large a change may come from a sharp peak, and is then unreliable."]}}